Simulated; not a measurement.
{"material": "VIr on AlAs(001)", "family": "metallic compounds on III–V and II–VI semiconductors", "design": {"semiconductor": "AlAs", "face": "(001)", "contact": "VIr"}, "name": "VIr on AlAs(001)", "semiconductor": "AlAs", "semiconductor_face": "(001)", "contact": "VIr", "contact_structure": "relaxed from COD 2310206", "contact_space_group": "Cmmm", "spin": "none, so any magnetic order is left out", "terminating_element": null, "segregated_element": null, "method": "Periodic cells of alternating semiconductor and contact, each with two interfaces and its own orientation of the contact, which takes the strain. The learned potential PET-MAD chose each cell's endings and arrangement. Our DFT code then relaxed all but the semiconductor's middle in r²SCAN (PAW, 480 eV). A barrier joins r²SCAN's Fermi level to the bulk's HSE06 band edges through the electrostatic potential in that middle, with spin–orbit coupling in the valence edge. It and the interface energy are means of the cell's two interfaces. The interface energy is against the bulk semiconductor and the strained contact, whose strain energy is the learned potential's, at the chemical potentials given, which are in the middle of any range that is left free, and against the pure element for any added atoms. That with no reservoir has each cell at the potentials that favour it least, of those that the two crystals allow. A relaxation has settled once its forces are under 0.12 eV/Å and the next step promises under 0.03 eV, or once they are under 0.35 eV/Å and two steps have gained under 0.03 eV.", "check_against_measurements": {"summary": "This method failed its comparison with measurements on such contacts. Against 47 published barriers of cleanly laid contacts on III–V crystals, nearly all pure metals and two on an antimony-covered face, it was 0.30 eV off (root mean square), and 0.19 eV too low on average. The difference between two contacts on one crystal was 0.22 eV off, which is worse than the 0.17 eV of predicting none, though the difference between two semiconductors under one metal did beat that. These compounds, the ordered alloys and interface energies are unchecked. So these values are this method's, and aren't known to be a real contact's.", "properties": {}}, "notes": ["arsenic's chemical potential is against its layers as r²SCAN relaxed them, which lie much further apart than in grey arsenic", "every interface is clean and at 0 K; the search lets the outer 3 to 4 Å of each crystal mix, which for a reactive metal can take up most or all of the contact, as that may be only 11 Å thick", "the search is short and can miss the lowest arrangement, and the barriers have no image lowering or band bending", "the k-mesh is shifted to leave out the zone's centre, so states at a band's very edge aren't sampled; a negative barrier means that the Fermi level lies in the band, and its size is rough", "VASP supplied the band edges' small steps from the k-mesh to the true extrema, and the spin–orbit shift"], "electron_barrier_eV": 0.74, "hole_barrier_eV": 1.25, "hse06_band_gap_eV": 1.99, "interface_energy_J_per_m2": 1.07, "interface_energy_with_no_reservoir_J_per_m2": 2.11, "values_are": "means over the cells", "cells_without_a_result": 0, "barrier_standard_error_eV": 0.1, "barrier_standard_error_is": "from the 0.14 eV by which such a contact's cells usually scatter", "chemical_potentials_against_the_elements_eV": {"Al": -0.63, "As": -0.63, "V": -0.61, "Ir": -0.61}, "cells": [{"contact_face": "(010)", "contact_strains_percent": [1.0, -1.2], "area_angstrom2": 64.4, "formula": "Al35As28Ir40V33", "electron_barrier_eV": 0.68, "hole_barrier_eV": 1.32, "interface_energy_J_per_m2": 1.03, "rough_electron_barriers_at_the_semiconductors_upper_and_lower_faces_from_the_field_in_its_middle_eV": [0.73, 0.63], "k_mesh": [4, 4, 1], "largest_force_eV_per_angstrom": 0.079, "relaxation_settled": true, "thickest_mixed_layer_angstrom": 0.1, "contact_atoms": 73, "contact_atoms_over_3.6_angstrom_from_the_semiconductors": 45, "structure_from_the_learned_potential": {"lattice_angstrom": [[8.028, 0.0, 0.0], [0.0, 8.028, 0.0], [2.198, -2.245, 37.066]], "species": ["V", "V", "V", "V", "V", "V", "V", "V", "Ir", "Ir", "Ir", "Ir", "Ir", "Ir", "Ir", "Ir", "Al", "V", "Al", "Al", "Al", "Al", "As", "As", "As", "As", "Al", "Al", "Al", "Al", "As", "As", "As", "As", "Al", "Al", "Al", "Al", "As", "As", "As", "As", "Al", "Al", "Al", "Al", "As", "As", "As", "As", "Al", "Al", "Al", "Al", "As", "As", "As", "As", "Al", "Al", "Al", "Al", "As", "As", "As", "As", "Al", "Al", "Al", "Al", "As", "As", "As", "As", "Al", "Al", "Al", "Al", "Al", "Al", "Ir", "Ir", "Ir", "Ir", "Ir", "Ir", "Ir", "Ir", "V", "V", "V", "V", "V", "V", "V", "V", "Ir", "Ir", "Ir", "Ir", "Ir", "Ir", "Ir", "Ir", "V", "V", "V", "V", "V", "V", "V", "V", "Ir", "Ir", "Ir", "Ir", "Ir", "Ir", "Ir", "Ir", "V", "V", "V", "V", "V", "V", "V", "V", "Ir", "Ir", "Ir", "Ir", "Ir", "Ir", "Ir", "Ir"], "cartesian_positions_angstrom": [[7.773, 3.938, -13.47], [3.746, 7.94, -13.46], [6.053, 2.242, -13.464], [2.038, 6.247, -13.456], [1.781, 1.904, -13.437], [5.789, 5.919, -13.434], [4.081, 4.215, -13.399], [0.066, 0.192, -13.372], [5.874, 0.069, -12.052], [1.911, 4.075, -12.024], [7.931, 6.071, -11.864], [3.924, 2.102, -11.859], [7.93, 2.094, -11.672], [3.91, 6.062, -11.642], [5.971, 4.059, -11.608], [1.998, 0.05, -11.574], [7.814, 0.034, -10.352], [3.789, 4.055, -10.194], [5.934, 6.181, -10.187], [5.789, 1.866, -10.186], [1.922, 2.171, -10.185], [1.765, 5.891, -10.182], [5.963, 3.999, -8.663], [2.006, 8.02, -8.66], [6.038, 8.025, -8.43], [2.012, 4.025, -8.413], [3.966, 8.008, -7.124], [0.053, 0.016, -7.096], [7.946, 4.015, -7.116], [4.05, 4.015, -7.049], [4.014, 6.031, -5.684], [4.013, 1.981, -5.699], [8.028, 6.021, -5.705], [8.029, 2.02, -5.695], [6.021, 2.007, -4.257], [6.021, 6.021, -4.257], [2.007, 2.007, -4.257], [2.007, 6.021, -4.257], [6.021, 4.014, -2.838], [6.021, 0.0, -2.838], [2.007, 4.014, -2.838], [2.007, 0.0, -2.838], [0.0, 0.0, -1.419], [0.0, 4.014, -1.419], [4.014, 0.0, -1.419], [4.014, 4.014, -1.419], [0.0, 2.007, 0.0], [0.0, 6.021, 0.0], [4.014, 2.007, 0.0], [4.014, 6.021, 0.0], [2.007, 6.021, 1.419], [2.007, 2.007, 1.419], [6.021, 6.021, 1.419], [6.021, 2.007, 1.419], [2.007, 0.0, 2.838], [2.007, 4.014, 2.838], [6.021, 0.0, 2.838], [6.021, 4.014, 2.838], [4.014, 4.014, 4.257], [4.014, 0.0, 4.257], [8.028, 4.014, 4.257], [8.028, 0.0, 4.257], [4.011, 6.02, 5.702], [4.017, 2.008, 5.685], [8.03, 6.021, 5.685], [8.025, 2.007, 5.702], [1.994, 5.951, 7.104], [6.008, 1.937, 7.104], [2.019, 2.053, 7.095], [6.033, 6.067, 7.095], [2.028, 8.017, 8.423], [6.042, 4.004, 8.423], [2.01, 4.001, 8.676], [6.024, 8.015, 8.676], [7.905, 3.701, 10.181], [3.891, 7.714, 10.182], [0.198, 7.858, 10.185], [4.211, 3.845, 10.185], [2.065, 1.711, 10.349], [6.078, 5.724, 10.35], [6.097, 7.926, 11.554], [2.083, 3.913, 11.554], [4.124, 1.831, 11.678], [0.11, 5.845, 11.679], [0.087, 1.834, 11.868], [4.101, 5.848, 11.869], [2.104, 7.81, 12.06], [6.118, 3.796, 12.06], [6.237, 6.005, 13.373], [2.222, 1.991, 13.373], [3.938, 3.707, 13.432], [7.951, 7.722, 13.432], [0.264, 3.952, 13.458], [4.276, 7.968, 13.458], [5.984, 1.652, 13.464], [1.969, 5.666, 13.464], [2.094, 7.849, 14.969], [0.093, 1.82, 14.955], [4.107, 5.834, 14.954], [6.108, 3.835, 14.968], [0.085, 5.839, 15.346], [6.115, 7.835, 15.373], [2.101, 3.821, 15.373], [4.099, 1.825, 15.346], [5.938, 5.662, 16.847], [3.93, 7.674, 16.842], [7.944, 3.66, 16.842], [1.925, 1.648, 16.848], [0.261, 8.012, 16.849], [6.274, 1.992, 16.838], [2.261, 6.005, 16.838], [4.275, 3.998, 16.849], [0.088, 5.837, 18.309], [6.11, 7.843, 18.316], [2.096, 3.829, 18.316], [4.102, 1.823, 18.31], [6.112, 3.83, 18.759], [4.104, 5.837, 18.754], [0.091, 1.824, 18.754], [2.098, 7.843, 18.76], [3.934, 3.658, 20.225], [1.924, 5.665, 20.218], [5.936, 1.651, 20.22], [7.945, 7.673, 20.224], [6.277, 6.009, 20.235], [4.275, 8.018, 20.226], [0.26, 4.005, 20.223], [2.269, 1.991, 20.236], [6.113, 3.829, 21.715], [4.095, 5.842, 21.701], [0.084, 1.83, 21.695], [2.102, 7.839, 21.718], [4.111, 1.825, 22.114], [2.097, 3.837, 22.12], [6.111, 7.845, 22.126], [0.099, 5.838, 22.099]]}, "structure_relaxed_in_r2scan": {"lattice_angstrom": [[8.028, 0.0, 0.0], [0.0, 8.028, 0.0], [2.221, -2.237, 37.046]], "species": ["V", "V", "V", "V", "V", "V", "V", "V", "Ir", "Ir", "Ir", "Ir", "Ir", "Ir", "Ir", "Ir", "Al", "V", "Al", "Al", "Al", "Al", "As", "As", "As", "As", "Al", "Al", "Al", "Al", "As", "As", "As", "As", "Al", "Al", "Al", "Al", "As", "As", "As", "As", "Al", "Al", "Al", "Al", "As", "As", "As", "As", "Al", "Al", "Al", "Al", "As", "As", "As", "As", "Al", "Al", "Al", "Al", "As", "As", "As", "As", "Al", "Al", "Al", "Al", "As", "As", "As", "As", "Al", "Al", "Al", "Al", "Al", "Al", "Ir", "Ir", "Ir", "Ir", "Ir", "Ir", "Ir", "Ir", "V", "V", "V", "V", "V", "V", "V", "V", "Ir", "Ir", "Ir", "Ir", "Ir", "Ir", "Ir", "Ir", "V", "V", "V", "V", "V", "V", "V", "V", "Ir", "Ir", "Ir", "Ir", "Ir", "Ir", "Ir", "Ir", "V", "V", "V", "V", "V", "V", "V", "V", "Ir", "Ir", "Ir", "Ir", "Ir", "Ir", "Ir", "Ir"], "cartesian_positions_angstrom": [[7.716, 3.916, -13.459], [3.693, 7.906, -13.481], [6.04, 2.253, -13.458], [2.022, 6.229, -13.465], [1.712, 1.887, -13.442], [5.724, 5.886, -13.442], [4.068, 4.216, -13.43], [0.052, 0.219, -13.393], [5.851, 0.066, -12.083], [1.908, 4.072, -11.98], [7.9, 6.068, -11.889], [3.887, 2.1, -11.874], [7.915, 2.118, -11.638], [3.888, 6.079, -11.608], [5.923, 4.08, -11.533], [1.966, 0.061, -11.582], [7.771, 0.029, -10.399], [3.658, 4.038, -10.275], [5.902, 6.224, -10.174], [5.758, 1.841, -10.201], [1.844, 2.12, -10.123], [1.693, 5.923, -10.181], [5.96, 4.008, -8.708], [1.997, 8.013, -8.61], [6.034, 8.044, -8.409], [2.014, 4.029, -8.395], [3.968, 8.001, -7.114], [0.04, 0.021, -7.068], [7.927, 4.016, -7.158], [4.051, 4.015, -7.074], [4.02, 6.021, -5.669], [4.019, 1.986, -5.688], [8.026, 6.006, -5.696], [8.028, 2.041, -5.684], [6.021, 2.007, -4.257], [6.021, 6.021, -4.257], [2.007, 2.007, -4.257], [2.007, 6.021, -4.257], [6.021, 4.014, -2.838], [6.021, 0.0, -2.838], [2.007, 4.014, -2.838], [2.007, 0.0, -2.838], [0.0, 0.0, -1.419], [0.0, 4.014, -1.419], [4.014, 0.0, -1.419], [4.014, 4.014, -1.419], [0.0, 2.007, 0.0], [0.0, 6.021, 0.0], [4.014, 2.007, 0.0], [4.014, 6.021, 0.0], [2.007, 6.021, 1.419], [2.007, 2.007, 1.419], [6.021, 6.021, 1.419], [6.021, 2.007, 1.419], [2.007, 0.0, 2.838], [2.007, 4.014, 2.838], [6.021, 0.0, 2.838], [6.021, 4.014, 2.838], [4.014, 4.014, 4.257], [4.014, 0.0, 4.257], [8.028, 4.014, 4.257], [8.028, 0.0, 4.257], [4.006, 6.021, 5.692], [4.026, 2.009, 5.675], [8.039, 6.023, 5.675], [8.02, 2.007, 5.692], [1.997, 5.951, 7.122], [6.011, 1.937, 7.122], [2.022, 2.052, 7.092], [6.036, 6.065, 7.091], [2.037, 8.022, 8.419], [6.05, 4.008, 8.419], [2.007, 4.002, 8.672], [6.021, 8.015, 8.672], [7.887, 3.677, 10.21], [3.873, 7.691, 10.21], [0.195, 7.87, 10.17], [4.209, 3.856, 10.17], [2.052, 1.697, 10.387], [6.066, 5.711, 10.387], [6.107, 7.915, 11.571], [2.093, 3.901, 11.571], [4.146, 1.839, 11.625], [0.132, 5.853, 11.625], [0.089, 1.825, 11.902], [4.103, 5.838, 11.902], [2.098, 7.814, 12.081], [6.112, 3.8, 12.081], [6.255, 6.011, 13.395], [2.241, 1.998, 13.396], [3.909, 3.659, 13.457], [7.923, 7.673, 13.457], [0.265, 3.984, 13.478], [4.278, 7.998, 13.478], [5.971, 1.646, 13.486], [1.957, 5.661, 13.486], [2.09, 7.848, 14.963], [0.087, 1.822, 14.926], [4.101, 5.836, 14.926], [6.104, 3.835, 14.962], [0.077, 5.842, 15.35], [6.105, 7.836, 15.383], [2.092, 3.823, 15.382], [4.091, 1.828, 15.351], [5.919, 5.654, 16.848], [3.912, 7.657, 16.841], [7.926, 3.643, 16.842], [1.903, 1.642, 16.848], [0.26, 8.028, 16.848], [6.278, 2.001, 16.84], [2.263, 6.015, 16.841], [4.275, 4.013, 16.847], [0.078, 5.835, 18.301], [6.1, 7.843, 18.312], [2.087, 3.83, 18.312], [4.093, 1.821, 18.301], [6.099, 3.828, 18.756], [4.092, 5.838, 18.746], [0.078, 1.824, 18.749], [2.086, 7.844, 18.757], [3.906, 3.65, 20.216], [1.903, 5.653, 20.219], [5.912, 1.638, 20.216], [7.925, 7.659, 20.217], [6.282, 6.019, 20.218], [4.277, 8.025, 20.223], [0.262, 4.013, 20.219], [2.27, 2.007, 20.218], [6.101, 3.828, 21.693], [4.086, 5.839, 21.678], [0.078, 1.827, 21.672], [2.087, 7.846, 21.695], [4.089, 1.825, 22.119], [2.086, 3.834, 22.131], [6.102, 7.842, 22.132], [0.083, 5.842, 22.098]]}}, {"contact_face": "(110)", "contact_strains_percent": [1.0, -3.7], "area_angstrom2": 48.3, "formula": "Al28As24Ir24V18", "electron_barrier_eV": 0.81, "hole_barrier_eV": 1.18, "interface_energy_J_per_m2": 1.11, "depth_of_the_deepest_atom_whose_bonding_differs_from_the_bulks_angstrom": 4.2, "k_mesh": [6, 4, 1], "largest_force_eV_per_angstrom": 0.074, "relaxation_settled": true, "thickest_mixed_layer_angstrom": 0.3, "contact_atoms": 42, "contact_atoms_over_3.6_angstrom_from_the_semiconductors": 16, "structure_from_the_learned_potential": {"lattice_angstrom": [[4.014, 4.014, 0.0], [-8.028, 4.014, 0.0], [-2.917, 2.666, 35.444]], "species": ["V", "V", "V", "V", "Ir", "Ir", "Ir", "Ir", "Ir", "Ir", "Ir", "Ir", "Al", "V", "Al", "Al", "Al", "As", "As", "As", "Al", "Al", "Al", "As", "As", "As", "Al", "Al", "Al", "As", "As", "As", "Al", "Al", "Al", "As", "As", "As", "Al", "Al", "Al", "As", "As", "As", "Al", "Al", "Al", "As", "As", "As", "Al", "Al", "Al", "As", "As", "As", "Al", "Al", "Al", "As", "As", "As", "V", "Al", "Al", "Al", "Ir", "Ir", "Ir", "Ir", "Ir", "Ir", "Ir", "Ir", "V", "V", "V", "V", "V", "V", "V", "V", "Ir", "Ir", "Ir", "Ir", "Ir", "Ir", "Ir", "Ir", "V", "V", "V", "V"], "cartesian_positions_angstrom": [[0.835, 3.495, -13.342], [-2.201, 6.488, -13.29], [-1.182, 1.454, -13.29], [-4.202, 4.488, -13.28], [-6.687, 4.991, -13.017], [-4.729, 6.996, -13.0], [-3.695, 1.972, -12.994], [-1.695, 3.985, -13.008], [-0.189, 2.49, -11.164], [-3.249, 5.53, -11.109], [-5.216, 3.456, -11.044], [1.759, 4.529, -10.972], [-7.742, 4.023, -10.876], [-2.731, 3.084, -10.84], [-0.706, 5.014, -10.758], [-5.743, 5.991, -10.61], [-1.193, 1.941, -9.023], [-5.917, 4.094, -8.668], [-2.155, 4.19, -8.553], [1.981, 3.749, -8.472], [-7.914, 3.949, -7.207], [-0.061, 4.027, -7.096], [-4.094, 4.058, -7.068], [-4.013, 6.047, -5.661], [0.002, 1.966, -5.724], [-4.019, 2.022, -5.688], [-2.007, 2.007, -4.257], [-2.007, 6.021, -4.257], [2.007, 2.007, -4.257], [-2.007, 4.014, -2.838], [-6.021, 4.014, -2.838], [2.007, 4.014, -2.838], [0.0, 0.0, -1.419], [0.0, 4.014, -1.419], [-4.014, 4.014, -1.419], [0.0, 2.007, 0.0], [-4.014, 2.007, 0.0], [-4.014, 6.021, 0.0], [-2.007, 6.021, 1.419], [2.007, 2.007, 1.419], [-2.007, 2.007, 1.419], [-6.021, 4.014, 2.838], [2.007, 4.014, 2.838], [-2.007, 4.014, 2.838], [0.0, 4.014, 4.257], [-4.014, 4.014, 4.257], [0.0, 0.0, 4.257], [-4.026, 2.009, 5.69], [-4.007, 6.017, 5.683], [0.006, 2.008, 5.69], [-2.013, 2.021, 7.082], [-6.006, 5.999, 7.093], [-2.017, 6.029, 7.111], [2.044, 4.011, 8.483], [-2.03, 4.02, 8.537], [-6.019, 4.01, 8.574], [0.036, 4.008, 9.856], [-0.018, 0.037, 9.97], [-4.014, 4.008, 10.008], [0.061, 5.914, 11.373], [-4.248, 6.085, 11.366], [-0.013, 2.074, 11.373], [-0.142, 0.179, 13.065], [1.848, 2.195, 13.212], [-1.212, 5.205, 13.372], [-3.149, 3.225, 13.43], [1.403, 4.718, 13.601], [-0.682, 2.733, 13.668], [-3.653, 5.687, 13.691], [-5.724, 3.715, 13.721], [2.83, 3.252, 15.48], [0.79, 1.217, 15.496], [-4.198, 2.218, 15.597], [-2.198, 4.245, 15.628], [0.33, 3.736, 15.824], [-1.705, 1.729, 15.826], [-2.703, 6.76, 15.866], [-4.732, 4.752, 15.87], [-1.638, 5.684, 17.693], [-0.625, 0.661, 17.635], [-3.643, 3.684, 17.686], [1.377, 2.669, 17.649], [-1.121, 3.163, 18.068], [-4.153, 6.192, 18.064], [0.885, 5.176, 18.07], [-6.155, 4.187, 18.077], [-2.662, 4.704, 19.931], [2.357, 3.701, 19.923], [-4.661, 2.696, 19.925], [0.345, 1.692, 19.932], [-0.143, 4.192, 20.322], [-3.157, 7.21, 20.307], [-2.16, 2.193, 20.336], [-5.175, 5.202, 20.334]]}, "structure_relaxed_in_r2scan": {"lattice_angstrom": [[4.014, 4.014, 0.0], [-8.028, 4.014, 0.0], [-2.951, 2.68, 35.408]], "species": ["V", "V", "V", "V", "Ir", "Ir", "Ir", "Ir", "Ir", "Ir", "Ir", "Ir", "Al", "V", "Al", "Al", "Al", "As", "As", "As", "Al", "Al", "Al", "As", "As", "As", "Al", "Al", "Al", "As", "As", "As", "Al", "Al", "Al", "As", "As", "As", "Al", "Al", "Al", "As", "As", "As", "Al", "Al", "Al", "As", "As", "As", "Al", "Al", "Al", "As", "As", "As", "Al", "Al", "Al", "As", "As", "As", "V", "Al", "Al", "Al", "Ir", "Ir", "Ir", "Ir", "Ir", "Ir", "Ir", "Ir", "V", "V", "V", "V", "V", "V", "V", "V", "Ir", "Ir", "Ir", "Ir", "Ir", "Ir", "Ir", "Ir", "V", "V", "V", "V"], "cartesian_positions_angstrom": [[0.88, 3.47, -13.332], [-2.168, 6.472, -13.275], [-1.132, 1.43, -13.285], [-4.177, 4.474, -13.275], [-6.65, 4.962, -12.964], [-4.676, 6.958, -12.917], [-3.664, 1.952, -12.955], [-1.672, 3.968, -12.969], [-0.15, 2.492, -11.122], [-3.198, 5.499, -11.027], [-5.178, 3.449, -10.996], [1.796, 4.526, -10.913], [-7.704, 4.017, -10.821], [-2.707, 3.022, -10.857], [-0.676, 4.999, -10.742], [-5.708, 5.968, -10.617], [-1.141, 1.918, -9.009], [-5.929, 4.088, -8.64], [-2.197, 4.17, -8.551], [1.98, 3.706, -8.466], [-7.938, 3.969, -7.19], [-0.075, 4.052, -7.128], [-4.105, 4.057, -7.044], [-4.016, 6.054, -5.648], [-0.008, 1.992, -5.712], [-4.023, 2.015, -5.681], [-2.007, 2.007, -4.257], [-2.007, 6.021, -4.257], [2.007, 2.007, -4.257], [-2.007, 4.014, -2.838], [-6.021, 4.014, -2.838], [2.007, 4.014, -2.838], [0.0, 0.0, -1.419], [0.0, 4.014, -1.419], [-4.014, 4.014, -1.419], [0.0, 2.007, 0.0], [-4.014, 2.007, 0.0], [-4.014, 6.021, 0.0], [-2.007, 6.021, 1.419], [2.007, 2.007, 1.419], [-2.007, 2.007, 1.419], [-6.021, 4.014, 2.838], [2.007, 4.014, 2.838], [-2.007, 4.014, 2.838], [0.0, 4.014, 4.257], [-4.014, 4.014, 4.257], [0.0, 0.0, 4.257], [-4.026, 2.01, 5.681], [-4.007, 6.016, 5.676], [0.009, 2.008, 5.681], [-2.011, 2.017, 7.089], [-6.006, 6.001, 7.105], [-2.014, 6.02, 7.12], [2.034, 4.015, 8.486], [-2.018, 4.011, 8.538], [-6.012, 4.005, 8.566], [0.04, 4.009, 9.884], [-0.012, 0.025, 9.969], [-4.0, 3.998, 10.011], [0.051, 5.931, 11.376], [-4.297, 6.071, 11.336], [-0.063, 2.048, 11.366], [-0.15, 0.185, 13.119], [1.824, 2.207, 13.206], [-1.243, 5.203, 13.366], [-3.163, 3.242, 13.431], [1.378, 4.723, 13.603], [-0.706, 2.742, 13.674], [-3.692, 5.699, 13.685], [-5.746, 3.711, 13.71], [2.815, 3.257, 15.468], [0.794, 1.208, 15.476], [-4.204, 2.215, 15.563], [-2.203, 4.246, 15.608], [0.327, 3.722, 15.833], [-1.712, 1.724, 15.857], [-2.707, 6.746, 15.89], [-4.728, 4.746, 15.876], [-1.641, 5.688, 17.674], [-0.624, 0.668, 17.629], [-3.653, 3.684, 17.664], [1.371, 2.676, 17.645], [-1.12, 3.158, 18.06], [-4.161, 6.196, 18.055], [0.881, 5.172, 18.055], [-6.157, 4.186, 18.057], [-2.661, 4.695, 19.938], [2.357, 3.695, 19.948], [-4.657, 2.681, 19.943], [0.355, 1.681, 19.951], [-0.146, 4.183, 20.329], [-3.151, 7.188, 20.296], [-2.15, 2.183, 20.338], [-5.156, 5.191, 20.338]]}}], "notes_on_the_results": {"notes": ["the search could add or remove atoms at the chemical potentials given, as if from a reservoir, and the interface energy includes what that gained; had the two crystals been their only source, with pure elements left over, the same cells would give 2.11 J/m², or less if those elements reacted in turn"]}, "run_times": ["structure search with the learned potential PET-MAD, 3 runs (94 to 180 atoms): 616 to 829 s each on 16 vCPUs (AMD EPYC).", "r²SCAN relaxation in our DFT code, 2 runs (94 to 136 atoms): 151 to 240 s each on 16 vCPUs (AMD EPYC).", "r²SCAN single point in our DFT code (136 atoms): 962 s on 16 vCPUs (AMD EPYC).", "r²SCAN single point in our DFT code (94 atoms): 182 s on 16 vCPUs (AMD EPYC)."]}